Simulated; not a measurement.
{"formula": "Ca2AlNbO6", "space_group": "P2_1/c", "property": "the electronic and static permittivities, Born charges and optical vibrations at Γ", "method": {"name": "the dielectric response, starting from the crystal as relaxed in r²SCAN+D3", "program": "our DFT code", "run_in": "r²SCAN+D3", "as_run": ["Our DFT code calculated the response to a field and the vibrations at Γ by perturbation theory in r²SCAN+D3, for the relaxed crystal."], "by_quantity": ["birefringence: r²SCAN+D3, of the electrons alone, at long wavelengths; in size", "refractive index: r²SCAN+D3, of the electrons alone, at long wavelengths"], "in_general": "Perturbation theory gives the electronic permittivity and, except in most magnets, the Born charges. Where it can't take the ground state's functional, another stands in. Harmonic vibrations give the ions' part. Against measurements, r²SCAN's electronic permittivity was typically 5% off (HSE06's 2%), at worst 31% high or 66% low, and the top frequency 3%. Across 120 crystals, r²SCAN's static permittivity was typically 4% off below 20, and 21% above. Our DFT code gives the electrons' response and force constants. A repeat uses VASP. Our own scripts take slopes where runs give only forces or Berry phases, impose symmetry and sum rules, find the modes, and apply Gonze and Lee's formulas."}, "notes": ["Our DFT code calculated the response to a field and the vibrations at Γ by perturbation theory in r²SCAN+D3, for the relaxed crystal."], "structure": {"cell": {"a": 5.342, "b": 5.408, "c": 9.266, "beta": 125.07}, "sites": [["Ca", "4e", 0.2414, 0.0371, 0.749], ["Al", "2a", 0, 0, 0], ["Nb", "2d", 0.5, 0, 0.5], ["O", "4e", 0.1688, 0.2168, 0.4623], ["O", "4e", 0.245, 0.7078, 0.4617], ["O", "4e", 0.3175, 0.0165, 0.2447]], "relaxed_in": "r²SCAN+D3", "starting_structure": "a calculated one from the Open Quantum Materials Database"}, "values": {"electronic_permittivity": 4.24, "static_permittivity": 22.5, "refractive_index": 2.058, "birefringence": 0.016, "lowest_optical_vibration_at_Γ_in_cm⁻¹": 127, "highest_vibration_at_Γ_without_the_longitudinal_shift_in_cm⁻¹": 841, "highest_vibration_at_Γ_with_the_longitudinal_shift_in_cm⁻¹": 841}, "notes_on_the_results": {"notes": ["Electronic permittivity ε∞, with the ions held: 4.23 along b, and from 4.20 to 4.27 in the plane of a and c, with a mean of 4.24. Well below the gap and above the vibrations, the mean gives a refractive index of 2.058, and the birefringence is 0.016.", "Born charges in e, as means over directions: Ca +2.46, Al +3.94, Nb +6.22, O1 −2.50 (principal values −3.78, −1.87 and −1.86), O2 −2.52 (principal values −3.87, −1.87 and −1.82), O3 −2.51 (principal values −3.82, −1.95 and −1.77).", "Static permittivity, with the ions free and the cell held: 22.9 along b, and from 21.5 to 23.0 in the plane of a and c, with a mean of 22.5. Of the 18.2 that the ions add to the mean, 2.15 comes from the vibration at 303 cm⁻¹ (kinetic energy 49% O and 40% Nb), 1.76 from that at 316 cm⁻¹ (44% O, 39% Nb and 11% Ca) and 1.70 from that at 182 cm⁻¹ (48% O and 37% Ca). The lowest vibration that adds 0.1 or more is at 132 cm⁻¹ (47% Nb and 45% Ca), and adds 0.15. The polar vibrations' mean frequency, weighted by what each adds and taken over inverse squares, is 256 cm⁻¹.", "Optical vibrations at Γ, without the longitudinal shift, run from 127 to 841 cm⁻¹, and number 57. The lowest one's kinetic energy is 47% Nb, 35% Ca and 16% O, and the highest one's 100% O. With the field that a long polar wave brings, the polar vibrations reach 808 cm⁻¹ at most, so the highest frequency is still the 841 of one that isn't polar."]}, "run_times": {"this_calculation": ["Our DFT code, r²SCAN+D3 DFPT Γ-point phonons, permittivity and Born charges with their ground state (20 atoms, 36 k-points, 144-point k-mesh for the field's response in a reduced basis): 5.0 min on 16 vCPUs (AMD EPYC)."]}}